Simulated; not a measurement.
{"formula": "BaBi2O5", "space_group": "Cmcm", "property": "orbital make-up of the electronic states", "method": {"name": "r²SCAN, with Löwdin's projections of the states", "program": "our DFT code", "known_error": "In our tests on 61 crystals, our DFT code and VASP agreed within 0.05 eV on a centre and 1 point on a share nine times in ten, but another choice of orbitals often changes a share by 10 to 60% of itself, and typically moves a centre by 0.1 eV, or by 0.3 for an early metal's d and 0.7 for a metal's p."}, "notes": ["Our DFT code projects the states on free atoms' orbitals, made orthogonal by Löwdin's method, and our own script averages over energy, so counts and shares are approximate.", "A shell's centre is the mean energy of the middle 80% of its filled states, over all its element's atoms, and its marks are the means around their 10% and 90% points. Its count includes its share of the bonds, so a formally empty shell has one too.", "What a shell has below the lowest energy that is counted, as in the 2s bands of N, O and F, is left out, so its count can be short.", "Energies are from the Fermi level, and states are counted down to −12 eV, or −17 for Ba 5p and Bi 6s. A shell may have gaps between its marks, so its centre is a mean and needn't be a level. Weight in a distant band can pull a mark far out, and the centre too.", "Densities of states are of both spins, and are converged to about 5%, except beside narrow peaks and in dips. Those at the Fermi level are averaged over about 0.1 eV, so beside a steep edge they take in its tail.", "The rest of the states lies in shells that aren't named, such as most elements' outer s, or in no orbital, as between the atoms. Most metals' empty p shells aren't projected on, so their neighbours' counts and shares take in part of that weight.", "The empty d shell of Ba is projected on for the shares, and not for the counts.", "The d shell of Ba is wide enough to take in part of the neighbours' states, so its weight at the Fermi level can be too high.", "These states are calculated without spin–orbit coupling, which would split Ba 5p and Bi 6p."], "caution": "The crystal's structure or ground state is in some doubt; see the notes after the results.", "structure": {"cell": {"a": 4.299, "b": 11.765, "c": 11.184}, "sites": [["Ba", "4c", 0, 0.0956, 0.25], ["Bi", "8f", 0, 0.3629, 0.0569], ["O", "4c", 0, 0.3268, 0.25], ["O", "8f", 0, 0.1778, 0.5104], ["O", "8f", 0, 0.4522, 0.611]], "relaxed_in": "r²SCAN", "starting_structure": "a calculated one from the Alexandria database"}, "values": {"filled_shells": {"Ba 5p": {"electrons_per_atom": 5.9, "centre_eV": -11.77, "lower_mark_eV": -11.9, "upper_mark_eV": -11.1}, "Bi 6s": {"electrons_per_atom": 1.4, "centre_eV": -9.06, "lower_mark_eV": -11.0, "upper_mark_eV": -1.3}, "Bi 6p": {"electrons_per_atom": 1.2, "centre_eV": -4.63, "lower_mark_eV": -5.8, "upper_mark_eV": -2.8}, "O 2p": {"electrons_per_atom": 5.0, "centre_eV": -3.04, "lower_mark_eV": -6.1, "upper_mark_eV": -1.7}}, "states_at_the_fermi_level_per_eV_per_atom": 0.055, "mean_states_per_eV_per_atom_in_ranges_from_the_fermi_level": {"−1.5 to 0 eV": 0.16, "−0.3 to 0 eV": 0.26, "0 to 0.3 eV": 0.074, "0 to 1.5 eV": 0.17}, "shares_at_the_fermi_level_percent": {"O 2p": 65, "Bi 6s": 25, "Bi 6p": 5, "Ba 5d": 1, "the rest": 4}, "states_at_the_fermi_level_per_eV_per_atom_of_its_element": {"Ba 5d": 0.007, "Bi 6s": 0.054, "Bi 6p": 0.011, "O 2p": 0.057}}, "ground_state": {"method": "r²SCAN", "program": "our DFT code", "energy_above_hull_meV_per_atom": 79, "magnetic_order": "none"}, "notes_on_the_results": {"notes": ["Within 1.5 eV of the Fermi level the density of states, per eV and atom and averaged over about 0.1 eV, is highest (0.35) at −0.25 eV. It stays above half of that from −0.62 to −0.08 eV. Within 1.5 eV of the Fermi level it is lowest (0.019) at the upper end of that range.", "The remaining notes are on the crystal's structure and ground state.", "Learned potentials relaxed some other structures of this formula and put them higher, and DFT didn't calculate them, so one may still be lower.", "The ground state's bands, in r²SCAN, touch or overlap only slightly, and that functional can close a real gap."]}, "run_times": {"this_property": ["Our DFT code, r²SCAN single point with density of states, 2 runs (16 atoms, 324 k-points, 1,536-point k-mesh for the density of states): 39 to 42 s each on 16 vCPUs (AMD EPYC).", "Of these, the runs added for the analysis of the shells (methods run: r²SCAN) used 11 vCPU-minutes.", "Of these, the runs added for the analysis of the Fermi level (methods run: r²SCAN) used 10 vCPU-minutes.", "A calculation may also rest on runs that weren't added for it."]}}